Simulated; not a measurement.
{"formula": "Ba4RhAu2", "space_group": "C2/m", "property": "electric field gradients and quadrupole couplings", "method": {"name": "r²SCAN", "program": "dft", "known_error": "These runs use the DFT code's usual PAW data, as the ground state did."}, "notes": ["The gradients are for atoms at rest. Vzz is the tensor's principal value of largest size. A coupling is the size of eQVzz/h, for the isotope's tabulated quadrupole moment Q (Stone, IAEA, INDC(NDS)-0833, 2021). A site's number counts its element's sites in the structure's order.", "Spin–orbit coupling is left out, which can move the gradients at and beside Au. In our tests it moved some heavy elements' by next to nothing, and Bi's in Bi₂Se₃ by over half.", "The gradients are those of the magnetic state, whose order, uneven filling of the orbitals or slight distortion can give a site a gradient or an asymmetry that the structure's symmetry forbids. Where it makes a site's atoms differ, the largest is given. An NQR line leaves out the hyperfine field of that order, which would split it."], "caution": "Some of these results are doubtful; see the notes after them.", "values": {"sites": {"Ba1": {"Vzz_1e21_V_per_m2": -3.98, "asymmetry": 0.3, "isotope": "137Ba", "quadrupole_coupling_size_MHz": 22.7, "highest_NQR_line_MHz": 11.5}, "Ba2": {"Vzz_1e21_V_per_m2": 5.26, "asymmetry": 0.31, "isotope": "137Ba", "quadrupole_coupling_size_MHz": 30.0, "highest_NQR_line_MHz": 15.3}, "Rh": {"Vzz_1e21_V_per_m2": 3.24, "asymmetry": 1.0}, "Au": {"Vzz_1e21_V_per_m2": -3.74, "asymmetry": 0.46, "Vzz_axis": "along a", "isotope": "197Au", "quadrupole_coupling_size_MHz": 49.5, "highest_NQR_line_MHz": 25.6}}}, "structure": {"cell": {"a": 16.751, "b": 4.65, "c": 7.853, "beta": 116.53}, "sites": [["Ba", "4i", 0.1214, 0, 0.8043], ["Ba", "4i", 0.3838, 0, 0.7294], ["Rh", "2a", 0, 0, 0], ["Au", "4i", 0.2548, 0, 0.2557]], "relaxed_in": "r²SCAN", "starting_structure": "a calculated one from the Alexandria database"}, "ground_state": {"method": "r²SCAN", "program": "dft", "energy_above_hull_meV_per_atom": 58, "magnetic_order": "ferromagnetic", "kind_of_order_is_decided_in_this_method": false}, "notes_on_the_results": {"notes": ["The gradient at Au is less sure than the known error says. Those of linear gold(I) were 11 to 38% too small, and those of square-planar gold(III) up to 1.9 mm/s off, most of all where the measured one is near zero.", "At Ba1, Ba2 and Rh, a coarser mesh of k-points may change the gradient by up to a quarter, or by 0.04 × 10²¹ V/m² where it is small.", "Where the asymmetry is near 1, Vzz's sign and axis say little.", "The remaining notes are on the crystal's structure and ground state.", "The magnetic order is undecided, since no order with opposed spins was tried. DFT often gives a metal weak moments that the real one lacks, so this one's may not be real."]}, "run_times": {"this_property": ["r²SCAN single point with electric field gradients (7 atoms, 1,536 k-points, spin-polarised): 2.9 min on 16 vCPUs (Intel Xeon).", "r²SCAN single point with electric field gradients on a coarser k-mesh as a check (7 atoms, 768 k-points, spin-polarised): 90 s on 16 vCPUs (Intel Xeon).", "Together these used 71 vCPU-minutes."]}}